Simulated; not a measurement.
{"formula": "RbSn2Br5", "space_group": "I4/mcm", "property": "surface energy and band edges", "of": {"face": "(0 0 1)", "termination": "half a plane of Sn2Br, with 2 Br at 1.99 Å beneath it as cut"}, "method": {"name": "r²SCAN+rVV10 on a slab, with HSE06 for the band edges that are marked so", "program": "dft", "known_error": "In our tests on ten faces, ionisation energies were on average 0.4 eV off in HSE06 and 0.8 in r²SCAN, and up to 1.1 and 1.7 too low (MgO), and seven faces' affinities 0.3 and 0.4 eV off on average, and up to 0.9 and 1.2; the surface energy is untested."}, "notes": ["The cut leaves half of one plane on each side, and a face that ends in a whole plane can have very different values.", "The cut breaks 11.5 Sn–Br (2.76 to 3.07 Å) and 2.9 Rb–Br (3.65 Å) bonds per nm², besides 11.5 Sn–Br (3.46 Å) contacts, for the two new faces together.", "The slab is bare and stoichiometric. A learned potential (PET-OMat) chose its cut and starting positions, from which r²SCAN+rVV10 relaxed it, with its middle held. A reconstruction may have been missed.", "The values leave out spin–orbit coupling.", "The remaining notes are on the crystal's structure and ground state.", "The gap of a halide in r²SCAN+rVV10 is typically 25 to 35% too narrow, by our tests."], "structure": {"cell": {"a": 8.355, "c": 14.604}, "sites": [["Rb", "4a", 0, 0, 0.25], ["Sn", "8h", 0.1777, 0.6777, 0], ["Br", "4c", 0, 0, 0], ["Br", "16l", 0.1605, 0.6605, 0.364]], "relaxed_in": "r²SCAN+rVV10", "starting_structure": "a calculated one from the Materials Project", "slab": {"atoms": 48, "thickness_A": 21.9, "surface_cell": {"a": 8.35, "b": 8.35, "gamma": 90.0}}}, "values": {"surface_energy_J_per_m2": 0.29, "ionisation_energy_eV": 6.07, "electron_affinity_eV": 3.53, "ionisation_energy_hse06_eV": 6.34, "electron_affinity_hse06_eV": 3.32, "gap_at_face_eV": 2.54, "tensile_surface_stress_averaged_over_directions_N_per_m": 0.3, "outer_atoms_move_out_from_slab_middle_A": {"Sn": -0.2, "Br": 0.71}}, "ground_state": {"method": "r²SCAN+rVV10", "program": "dft", "energy_above_hull_meV_per_atom": 0, "magnetic_order": "none"}, "notes_on_the_results": {"notes": ["Relaxing forms new Sn–Br bonds of 2.65 Å in place of severed ones.", "Another cut of this face gives 0.24 J/m²."]}, "run_times": {"this_property": ["The learned potential PET-OMat, first guess at the structure, which DFT may not use (16 atoms): 7 s on 4 vCPUs (AMD EPYC).", "The learned potential PET-OMat, screening and relaxations of candidate slabs, 3 runs (at most 128 atoms): from 74 s (1 face) to 11 min (13 faces) on 16 vCPUs, summing to 14 min.", "r²SCAN+rVV10 relaxation in a fixed cell, 8 runs (cell with vacuum): from 18 s (32 atoms, 4 k-points, 5 steps) to 2.0 min (96 atoms, 4 k-points, 5 steps) on 16 vCPUs, summing to 6.4 min.", "r²SCAN+rVV10 single point, 11 runs: from 14 s (32 atoms, 24 k-points) to 62 s (96 atoms, 6 k-points, cell with vacuum) on 16 vCPUs (AMD EPYC), summing to 5.2 min.", "r²SCAN+rVV10 single point, 4 runs: from 17 s (16 atoms, 36 k-points) to 39 s (32 atoms, 4 k-points, cell with vacuum) on 4 vCPUs, summing to 1.8 min.", "r²SCAN+rVV10 single point with band energies, 4 runs (cell with vacuum): from 32 s (48 atoms, 9 k-points, bands at 11 k-points) to 2.3 min (96 atoms, 6 k-points, bands at 14 k-points) on 16 vCPUs (AMD EPYC), summing to 5.1 min.", "r²SCAN+rVV10 single point with band energies (16 atoms, 16 k-points, bands at 1 k-point): 12 s on 4 vCPUs (AMD EPYC).", "HSE06 single point with band energies (16 atoms, 16 k-points, bands at 2 k-points): 23 s on 16 vCPUs (AMD EPYC).", "HSE06 single point, 4 runs (cell with vacuum): from 42 s (32 atoms, 4 k-points) to 2.3 min (64 atoms, 2 k-points) on 16 vCPUs (AMD EPYC), summing to 6.0 min.", "Together these used 9.9 vCPU-hours.", "These runs were for 4 cuts of its faces together."]}}